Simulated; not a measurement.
{"formula": "Zr23S32", "space_group": "P1", "property": "surface energy and work function", "of": {"face": "(1 0 0)", "terminations": ["ZrS2 (out of Zr5S8), with Zr at 1.63 Å, Zr4S7 (out of Zr4S8) at 1.87 Å and Zr6S8 at 3.69 Å beneath it as cut", "S (out of Zr4S8), with Zr4S6 (out of Zr5S8) at 1.88 Å and ZrS at 3.50 Å beneath it as cut"]}, "method": {"name": "r²SCAN on a slab", "program": "dft", "known_error": "In our r²SCAN tests, work functions were 0.2 eV too low on average and up to 0.7 (37 faces of 16 crystals), and five elements' mean surface energies within 21% of measurement; compounds' are untested."}, "notes": ["The surface stress is rough: in our test on one face of a metal, it went from 0.8 to 1.9 N/m with the mesh and the thickness.", "The cut isn't flat, but goes round some atoms.", "The cut breaks 11.8 Zr–S (2.49 to 2.70 Å) and 1.3 Zr–Zr (3.21 to 3.46 Å) bonds per nm², for the two new faces together.", "The slab's two sides differ, so its energy and stress are their means, and any pair of numbers is in the order of the terminations.", "The slab is bare and stoichiometric. A learned potential (PET-OMat) chose its cut and starting positions, from which r²SCAN relaxed it, with its middle held. A reconstruction may have been missed, and no other thickness was tried."], "caution": "The crystal's structure or ground state is in some doubt; see the notes after the results.", "values": {"mean_surface_energy_J_per_m2": 0.78, "work_function_eV": [4.25, 4.41], "mean_tensile_surface_stress_averaged_over_directions_N_per_m": 0.2, "outer_atoms_move_out_from_slab_middle_A": [{"S": {"least": 0.08, "greatest": 0.19}, "Zr": -0.36}, {"S": -0.08}]}, "structure": {"cell": {"a": 7.309, "b": 7.325, "c": 20.822, "alpha": 89.9, "beta": 90.27, "gamma": 90.64}, "sites": [["Zr", "1a", 0, 0, 0], ["Zr", "1a", 0.056, 0.4905, -0.0084], ["Zr", "1a", 0.0212, 0.9917, 0.2398], ["Zr", "1a", 0.0232, 0.4699, 0.5052], ["Zr", "1a", 0.0108, 0.9883, 0.499], ["Zr", "1a", 0.0337, 0.4809, 0.2435], ["Zr", "1a", 0.0391, 0.4952, 0.749], ["Zr", "1a", 0.2619, 0.2396, 0.1272], ["Zr", "1a", 0.2528, 0.2456, 0.6163], ["Zr", "1a", 0.2829, 0.7346, 0.872], ["Zr", "1a", 0.2924, 0.7278, 0.3696], ["Zr", "1a", 0.2823, 0.2558, 0.3664], ["Zr", "1a", 0.5209, 0.9778, 0.7512], ["Zr", "1a", 0.5119, 0.5068, 0.752], ["Zr", "1a", 0.5541, 0.9899, 0.9934], ["Zr", "1a", 0.547, 0.9878, 0.5028], ["Zr", "1a", 0.4952, 0.502, 0.9915], ["Zr", "1a", 0.7652, 0.7416, 0.371], ["Zr", "1a", 0.7814, 0.245, 0.6187], ["Zr", "1a", 0.7889, 0.2263, 0.8765], ["Zr", "1a", 0.7811, 0.7549, 0.1265], ["Zr", "1a", 0.7728, 0.7603, 0.6146], ["Zr", "1a", 0.7983, 0.2146, 0.1203], ["S", "1a", 0.0254, 0.4929, 0.8709], ["S", "1a", 0.0264, 0.9895, 0.8768], ["S", "1a", 0.0263, 0.9903, 0.6233], ["S", "1a", 0.0272, 0.5113, 0.6256], ["S", "1a", 0.0314, 0.4996, 0.1198], ["S", "1a", 0.052, 0.9656, 0.1214], ["S", "1a", 0.2736, 0.2399, 0.7443], ["S", "1a", 0.2696, 0.7409, 0.2492], ["S", "1a", 0.2626, 0.7547, 0.7455], ["S", "1a", 0.2728, 0.7645, -0.0007], ["S", "1a", 0.2816, 0.2258, 0.9969], ["S", "1a", 0.269, 0.7428, 0.4954], ["S", "1a", 0.2831, 0.2356, 0.493], ["S", "1a", 0.2907, 0.2362, 0.2471], ["S", "1a", 0.5126, 0.9954, 0.6255], ["S", "1a", 0.5242, 0.9886, 0.119], ["S", "1a", 0.5362, 0.4798, 0.1171], ["S", "1a", 0.5238, 0.4921, 0.6245], ["S", "1a", 0.53, 0.4883, 0.8716], ["S", "1a", 0.5256, 0.9931, 0.8715], ["S", "1a", 0.5335, 0.4853, 0.3708], ["S", "1a", 0.5286, -0.0064, 0.3748], ["S", "1a", 0.771, 0.7344, 0.2479], ["S", "1a", 0.7685, 0.719, 0.4935], ["S", "1a", 0.7686, 0.2448, 0.4947], ["S", "1a", 0.773, 0.2678, -0.0016], ["S", "1a", 0.7779, 0.7239, 0.9964], ["S", "1a", 0.7824, 0.24, 0.2435], ["S", "1a", 0.777, 0.7448, 0.7437], ["S", "1a", 0.7723, 0.2445, 0.7471], ["S", "1a", 1.021, 0.4872, 0.3723], ["S", "1a", 1.0305, -0.0104, 0.3704]], "relaxed_in": "r²SCAN", "starting_structure": "a calculated one from the Materials Project", "slab": {"atoms": 110, "thickness_A": 14.6, "surface_cell": {"a": 7.32, "b": 20.82, "gamma": 89.9}}}, "ground_state": {"method": "r²SCAN", "program": "dft", "energy_above_hull_meV_per_atom": 58, "magnetic_order": "none"}, "notes_on_the_results": {"notes": ["The remaining notes are on the crystal's structure and ground state.", "The crystal's relaxation moved far from the starting structure."]}, "run_times": {"this_property": ["The learned potential PET-OMat, first guess at the structure, which DFT may not use (55 atoms): 11 s on 4 vCPUs (Intel Xeon).", "The learned potential PET-OMat, screening and relaxations of candidate slabs, 4 runs: from 79 s (at most 112 atoms, 1 face) to 8.1 min (at most 112 atoms, 13 faces) on 16 vCPUs, summing to 12 min.", "r²SCAN relaxation in a fixed cell (55 atoms, 25 k-points, cell with vacuum, 8 steps): 7 s on one H100 GPU.", "r²SCAN relaxation in a fixed cell, 3 runs (cell with vacuum): from 1.9 min (55 atoms, 25 k-points, 7 steps) to 9.8 min (110 atoms, 10 k-points, 7 steps) on 16 vCPUs (Intel Xeon), summing to 17 min.", "r²SCAN single point, 7 runs: from 79 s (55 atoms, 64 k-points, cell with vacuum) to 9.6 min (55 atoms, 216 k-points) on 16 vCPUs, summing to 42 min.", "Together these used 19 vCPU-hours and 7 s of an H100.", "These runs were for 4 cuts of its faces together."]}}